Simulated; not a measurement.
{"formula": "Mg2ScTaO6", "space_group": "R3", "property": "band gap under pressure", "method": {"name": "r²SCAN, from cells of slightly less and more volume with the shape and atoms relaxed, at 0 K", "program": "dft", "known_error": "In our tests of r²SCAN on nine mostly stiff crystals without moments, the gap's dE/d ln V was on average 1.0 eV from the measured one and its dE/dP 7 meV per GPa, though a soft crystal's error per GPa can be many times that."}, "notes": ["The slopes leave out spin–orbit coupling, which can change them.", "The remaining notes are on the crystal's structure and ground state.", "In a wide-gap oxide of Ti, V, Nb, Ta, Mo or W, the gap in r²SCAN is typically 0 to 15% below the measured edge of absorption, by our tests.", "With spin–orbit coupling a gap in r²SCAN is usually too narrow, so it needn't be nearer the real one than the gap without."], "values": {"gap_slope_with_pressure_meV_per_GPa": 11.9, "gap_slope_with_log_volume_eV": -2.06, "least_direct_gap_slope_with_log_volume_eV": -1.73, "hydrostatic_bulk_modulus_GPa": 173}, "structure": {"cell": {"a": 5.201, "c": 14.052}, "sites": [["Mg", "3a", 0, 0, 0], ["Mg", "3a", 0, 0, 0.499], ["Sc", "3a", 0, 0, 0.7123], ["Ta", "3a", 0, 0, 0.2074], ["O", "9b", 0.0327, 0.3444, 0.2715], ["O", "9b", 0.0408, 0.6709, 0.7756]], "relaxed_in": "r²SCAN", "starting_structure": "a calculated one from the Alexandria database"}, "ground_state": {"method": "r²SCAN", "program": "dft", "energy_above_hull_meV_per_atom": 15, "band_gap_eV": 4.94, "band_gap_with_spin_orbit_eV": 4.83, "magnetic_order": "none"}, "notes_on_the_results": {"notes": ["With 2% less and more volume (steps of 0.02 in ln V), and the shape and atoms relaxed, the pressure changes by +3.60 and −3.32 GPa, which is a bulk modulus of 173 GPa. Each 1% of volume changes a by 0.30% and c by 0.39%.", "The r²SCAN gap changes by +41 meV when squeezed and by −41 meV when stretched, so dE/d ln V is −2.06 eV and dE/dP is 11.9 meV per GPa.", "The least direct gap changes by +34 meV when squeezed and by −35 meV when stretched, so its dE/d ln V is −1.73 eV and its dE/dP is 10.0 meV per GPa."]}, "run_times": {"this_property": ["r²SCAN relaxation in a fixed cell, 5 runs (10 atoms, 7×7×7 k-mesh): from 8 s (2 steps) to 15 s (5 steps) on 16 vCPUs (AMD EPYC), summing to 55 s.", "r²SCAN single point with band energies, 3 runs (10 atoms, 98 k-points): from 9 s (bands at 45 k-points) to 10 s (bands at 55 k-points) on 4 vCPUs (AMD EPYC), summing to 28 s.", "Together these used 17 vCPU-minutes."]}}